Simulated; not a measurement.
{"formula": "KLaSnSe4", "space_group": "P2_1", "property": "orbital make-up of the electronic states", "method": {"name": "r²SCAN+rVV10, with Löwdin's projections of the states", "program": "our DFT code", "known_error": "In our tests on 61 crystals, our DFT code and VASP agreed within 0.05 eV on a centre and 1 point on a share nine times in ten, but another choice of orbitals often changes a share by 10 to 60% of itself, and typically moves a centre by 0.1 eV, or by 0.3 for an early metal's d and 0.7 for a metal's p."}, "notes": ["Our DFT code projects the states on free atoms' orbitals, made orthogonal by Löwdin's method, and our own script averages over energy, so counts and shares are approximate.", "A shell's centre is the mean energy of the middle 80% of its filled states, over all its element's atoms, and its marks are the means around their 10% and 90% points. Its count includes its share of the bonds, so a formally empty shell has one too.", "Energies are from the valence-band top, and states are counted down to −12 eV, or −17 for K 3p, La 5d, Sn 5s, Sn 5p and Se 4p. A shell may have gaps between its marks, so its centre is a mean and needn't be a level. Weight in a distant band can pull a mark far out, and the centre too.", "The shares of the highest filled and the lowest empty state are means over any states that are degenerate with them. Those within 0.3 eV can differ, since a flatter band nearby can outweigh that state.", "The rest of the states lies in shells that aren't named, such as most elements' outer s, or in no orbital, as between the atoms. Most metals' empty p shells aren't projected on, so their neighbours' counts and shares take in part of that weight.", "The d shell of La is wide enough to take in part of the neighbours' states, so its weight in the filled states can be too high.", "The f shell of La is empty in the free atom, so its count is mixed in from other states, and its weight in the filled states depends much on the projection.", "r²SCAN puts the empty f levels of La too low, so their share of the lowest empty states can be too high.", "These states are calculated without spin–orbit coupling, which would split Se 4p and Sn 5p.", "The remaining notes are on the crystal's structure and ground state.", "The gap in r²SCAN+rVV10 is typically 20 to 30% too narrow, by our tests."], "values": {"filled_shells": {"K 3p": {"electrons_per_atom": 6.0, "centre_eV": -13.3, "lower_mark_eV": -13.4, "upper_mark_eV": -13.1}, "La 5d": {"electrons_per_atom": 1.7, "centre_eV": null, "lower_mark_eV": null, "upper_mark_eV": -0.8}, "La 4f": {"electrons_per_atom": 0.2, "centre_eV": -1.07, "lower_mark_eV": -3.5, "upper_mark_eV": -0.4}, "Sn 5s": {"electrons_per_atom": 1.2, "centre_eV": -7.84, "lower_mark_eV": -12.8, "upper_mark_eV": -6.1}, "Sn 5p": {"electrons_per_atom": 2.1, "centre_eV": null, "lower_mark_eV": null, "upper_mark_eV": -2.1}, "Se 4p": {"electrons_per_atom": 4.7, "centre_eV": -1.65, "lower_mark_eV": -3.9, "upper_mark_eV": -0.5}}, "shares_within_0.3_eV_of_the_valence_band_top_percent": {"Se 4p": 92, "La 5d": 3, "La 4f": 2, "the rest": 3}, "shares_within_0.3_eV_of_the_conduction_band_bottom_percent": {"Se 4p": 36, "Sn 5s": 28, "La 5d": 21, "La 4f": 4, "Sn 5p": 1, "the rest": 9}, "shares_of_the_highest_filled_state_percent": {"Se 4p": 91, "La 5d": 5, "La 4f": 2, "the rest": 2}, "shares_of_the_lowest_empty_state_percent": {"Se 4p": 34, "La 5d": 27, "Sn 5s": 27, "La 4f": 3, "Sn 5p": 1, "the rest": 7}}, "structure": {"cell": {"a": 7.141, "b": 7.223, "c": 8.886, "beta": 107.71}, "sites": [["K", "2a", 0.2533, 0, 0.4404], ["La", "2a", 0.2708, 1.003, 0.9436], ["Sn", "2a", 0.2722, 0.5328, 0.1831], ["Se", "2a", 0.0545, 0.6086, 0.9075], ["Se", "2a", 0.0656, 0.5507, 0.3626], ["Se", "2a", 0.464, 0.2811, 0.7661], ["Se", "2a", 0.4945, 0.2535, 0.2208]], "relaxed_in": "r²SCAN+rVV10", "starting_structure": "a calculated one from the Open Quantum Materials Database"}, "ground_state": {"method": "r²SCAN+rVV10", "program": "our DFT code", "energy_above_hull_meV_per_atom": 20, "magnetic_order": "none"}, "notes_on_the_results": {"notes": ["Part of La 5d lies far down, among the s bands, which pull its lower mark down to −11.0 eV, and can pull its centre too, which comes out at −2.77 eV, so neither is given as a value.", "Part of Sn 5p lies far down, among the s bands, which pull its lower mark down to −12.0 eV, and can pull its centre too, which comes out at −4.95 eV, so neither is given as a value.", "The highest energy at which K 3p holds most of the states is −13.23 eV, and the next band begins 0.10 eV above that."]}, "run_times": {"this_property": ["Our DFT code, r²SCAN+rVV10 single point with density of states (14 atoms, 48 k-points, 448-point k-mesh for the density of states): 3.3 min on 16 vCPUs (Intel Xeon)."]}}